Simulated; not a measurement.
{"formula": "Cr2WF8", "space_group": "P-1", "property": "dielectric response", "method": {"name": "r²SCAN+U (U = 1 eV on Cr and 3 eV on W) finite displacements for the vibrations and the Born charges, by forces and Berry phases, and HSE06 perturbation theory for the electronic permittivity, at 0 K, in its magnetic order", "program": "dft", "known_error": "In our tests of this method on magnetic insulators in which HSE06 gave a value, most of them with a U, the electronic permittivity was typically 5% from the measured one (12 crystals, whose mean errors reached 10%), and the static one typically 7% (15, many measured at room temperature, whose mean errors reached 21%), but no tested crystal had a moment on a 4d or 5d metal."}, "notes": ["Perturbation theory here doesn't take r²SCAN with spin, so the electronic permittivity is HSE06's, on the same structure.", "The indices and the reflectance, at normal incidence, hold well below the gap and above the vibrations, and the polarisability is by Clausius and Mossotti's relation. A single permittivity is a mean over directions, and the single index and the reflectance follow from the mean electronic permittivity. The principal indices are listed lowest first, and the birefringence is their spread.", "Tensors have x along a and y in the plane of a and b, and a Born tensor is that of the atom at its site's listed position, with a row for each direction of the field. An element's sites are numbered in the structure's order.", "The listed frequencies are harmonic, at Γ and transverse, with each degenerate set given once. Stability away from Γ wasn't calculated.", "The values leave out spin–orbit coupling.", "The remaining notes are on the crystal's structure and ground state.", "The gap in r²SCAN+U may be too narrow, but a U on Mo or W can also open a gap in a crystal that is really a metal.", "The magnetic orders were compared without spin–orbit coupling, which is strong on W, and can change which is lowest.", "r²SCAN+U can choose the wrong magnetic order, or give one to a crystal that really has none."], "caution": "Some of these results are doubtful; see the notes after them.", "structure": {"cell": {"a": 4.01, "b": 5.866, "c": 6.536, "alpha": 68.66, "beta": 87.91, "gamma": 88.51}, "sites": [["Cr", "2i", 0.2386, 0.3516, 0.3919], ["W", "1a", 0, 0, 0], ["F", "2i", 0.2319, 0.1049, 0.6984], ["F", "2i", 0.2438, 0.6898, 0.1423], ["F", "2i", 0.2618, 0.6368, 0.6028], ["F", "2i", 0.2535, 0.1806, 0.1366]], "relaxed_in": "r²SCAN+U (U = 1 eV on Cr and 3 eV on W)", "starting_structure": "a calculated one from the Alexandria database"}, "values": {"static_permittivity": 7.71, "electronic_permittivity": 2.59, "ionic_permittivity": 5.11, "refractive_index": 1.61, "principal_refractive_indices": [1.572, 1.62, 1.638], "birefringence": 0.066, "reflectance_below_the_gap": 0.055, "electronic_polarisability_Å3_per_formula_unit": 11.8, "static_permittivity_tensor": [[5.02, -0.1, 0.44], [-0.1, 11.7, 1.68], [0.44, 1.68, 6.43]], "electronic_permittivity_tensor": [[2.49, 0.02, 0.05], [0.02, 2.62, -0.01], [0.05, -0.01, 2.67]], "born_charges_e": [{"site": "Cr", "mean": 2.44, "tensor": [[2.63, 0.06, 0.07], [0.01, 2.23, -0.04], [0.02, -0.12, 2.46]]}, {"site": "W", "mean": 4.43, "tensor": [[3.62, 0.07, 0.36], [0.12, 4.83, -0.08], [0.55, -0.06, 4.84]]}, {"site": "F1", "mean": -1.16, "tensor": [[-0.73, 0.03, 0.46], [-0.03, -0.59, 0.2], [0.42, 0.18, -2.14]]}, {"site": "F2", "mean": -1.15, "tensor": [[-0.79, 0.44, -0.3], [0.45, -1.62, 0.71], [-0.36, 0.72, -1.05]]}, {"site": "F3", "mean": -1.16, "tensor": [[-2.01, -0.07, -0.05], [-0.02, -0.77, -0.08], [-0.01, -0.12, -0.68]]}, {"site": "F4", "mean": -1.19, "tensor": [[-0.91, -0.5, -0.35], [-0.48, -1.65, -0.75], [-0.35, -0.63, -1.01]]}], "infrared_active_frequencies_cm-1": [82, 107, 156, 179, 193, 201, 220, 272, 287, 298, 349, 456, 479, 505, 542], "permittivity_that_each_adds": [1.8, 0.2, 0.37, 0.13, 0.69, 0.15, 0.17, 0.08, 0.08, 0.12, 0.09, 0.42, 0.23, 0.4, 0.19], "other_optical_frequencies_cm-1": [68, 89, 126, 135, 146, 205, 209, 235, 265, 309, 315, 463, 506, 519, 631], "highest_polar_longitudinal_frequency_cm-1": 640}, "ground_state": {"method": "r²SCAN+U", "program": "dft", "energy_above_hull_meV_per_atom": 191, "magnetic_order": "antiferromagnetic"}, "notes_on_the_results": {"notes": ["Of the 5.11 that the ions add to the mean permittivity, 1.80 comes from the vibration at 82 cm⁻¹ (kinetic energy 45% Cr, 40% F and 15% W), 0.69 from that at 193 cm⁻¹ (81% F and 10% W) and 0.42 from that at 456 cm⁻¹ (75% F and 24% Cr). The polar vibrations' mean frequency, weighted by what each adds and taken over inverse squares, is 123 cm⁻¹.", "The lowest optical vibration's kinetic energy is 89% F and 11% Cr, and the highest one's 100% F.", "Where the gap without exact exchange is narrow or closed, as it is here, HSE06's electronic permittivity can be far off.", "The structure's symmetry forbids piezoelectricity.", "For comparison, the crystal was relaxed again and calculated wholly in PBEsol, with a U of 2.8 eV on Cr and 6.2 eV on W. Its volume there is 1.2% larger. Its gap on the k-mesh is then 2.10 eV. That gives a mean electronic permittivity of 2.73 and a static one of 7.03, with the lowest vibration at 70 cm⁻¹. That relaxation, and any run in PBEsol with phonons or Berry phases, count in this record's times, but not in its values.", "The remaining notes are on the crystal's structure and ground state.", "The lowest calculated mixture of competing phases rests on the fitted energy of W, with which that metal's compounds are usually off by 0.1 eV for each of its atoms, and seldom by over 0.3. Alloys and other metal-rich compounds of W are left out in r²SCAN+U, and one of them might lower the mixture."]}, "run_times": {"this_property": ["r²SCAN+U finite-difference Γ-point phonons with their ground state (22 atoms, 80 k-points, spin-polarised): 20 min on 16 vCPUs (Intel Xeon).", "r²SCAN+U single point with Berry-phase polarisation, 34 runs (22 atoms, 6×6×6 k-mesh, spin-polarised): 49 s to 4.0 min each on 16 vCPUs, summing to 73 min.", "HSE06 single point (22 atoms, 36 k-points, spin-polarised): 4.5 min on 16 vCPUs (AMD EPYC).", "HSE06 DFPT permittivity and Born charges with their ground state (22 atoms, 36 k-points, further k-points of its own for the field's response, spin-polarised): 12 min on 32 vCPUs (Intel Xeon).", "PBEsol+U single point, 4 runs (22 atoms, spin-polarised): from 18 s (3×3×3 k-mesh, light settings) to 34 s (36 k-points) on 4 vCPUs (Intel Xeon), summing to 1.7 min.", "PBEsol+U single point (22 atoms, 150 k-points, spin-polarised): 44 s on 16 vCPUs (Intel Xeon).", "PBEsol+U search for the lowest filling of the orbitals, 2 runs (22 atoms, 8 k-points, spin-polarised, light settings): 13 s to 1.7 min each on 4 vCPUs (Intel Xeon).", "PBEsol+U relaxation (22 atoms, 36 k-points, spin-polarised, 8 steps): 28 s on 16 vCPUs (Intel Xeon).", "PBEsol+U single point with band energies, 2 runs (22 atoms, 150 k-points, spin-polarised): 37 s (bands at 54 k-points) and 50 s (bands at 145 k-points) on 16 vCPUs (Intel Xeon).", "PBEsol+U DFPT Γ-point phonons, permittivity and Born charges with their ground state (22 atoms, 60 k-points, further k-points of its own for the field's response, spin-polarised): 2.8 min on 16 vCPUs (Intel Xeon).", "Together these used 34 vCPU-hours."]}}